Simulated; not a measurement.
{"formula": "Co2NiSi2", "space_group": "Pmma", "property": "band gap", "method": {"name": "HSE06, without phonons or spin–orbit coupling", "program": "dft", "known_error": "In our tests HSE06 closed several narrow gaps, of up to 0.3 eV, and an optical one of 0.75 eV. A zero can also be false where the real crystal has a lower symmetry."}, "notes": ["The remaining notes are on the crystal's structure and ground state.", "r²SCAN puts the magnetic metals Cr, Fe and Co too low in energy beside many of their compounds, so one that has been made can seem unstable, most of all where that element is among its competing phases."], "caution": "Some of these results are doubtful; see the notes after them.", "values": {"band_gap_eV": 0.0, "sizes_of_the_largest_moments_within_atomic_spheres_μB": {"Co": 1.17, "Ni": 0.28}}, "structure": {"cell": {"a": 4.808, "b": 3.676, "c": 6.396}, "sites": [["Co", "2a", 0, 0, 0], ["Co", "2e", 0.25, 0, 0.3353], ["Ni", "2d", 0, 0.5, 0.5], ["Si", "2e", 0.25, 0, 0.6899], ["Si", "2f", 0.25, 0.5, 0.1282]], "relaxed_in": "r²SCAN", "starting_structure": "a calculated one from the Open Quantum Materials Database"}, "ground_state": {"method": "r²SCAN", "program": "dft", "energy_above_hull_meV_per_atom": 89, "band_gap_eV": 0.0, "magnetic_order": "ferromagnetic"}, "notes_on_the_results": {"notes": ["Neither spin has a gap at the Fermi level in HSE06.", "HSE06's run for the gap ends with other moments than the ground state's: the net moment per formula unit goes from 0.50 to 1.17 μB.", "The remaining notes are on the crystal's structure and ground state.", "DFT often gives a metal weak moments that the real one lacks, so this one's may not be real."]}, "run_times": {"this_property": ["HSE06 single point with band energies (10 atoms, 180 k-points, bands at 12 k-points, spin-polarised): 73 s on 16 vCPUs (AMD EPYC).", "HSE06 single point (10 atoms, 180 k-points, spin-polarised): 70 s on 16 vCPUs (AMD EPYC).", "Together these used 38 vCPU-minutes."]}}